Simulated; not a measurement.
{"formula": "LiCa2NpSe4", "space_group": "P2/m", "property": "effective masses", "method": {"name": "r²SCAN+rVV10 without spin–orbit coupling or phonons, as the bare bands' conductivity masses, averaged over each edge's carriers at 300 K", "program": "The DFT code and BoltzTraP2 26.3.1", "known_error": "We have no test on magnets or on f bands, whose masses depend strongly on the functional."}, "notes": ["A carrier's mass is the harmonic mean over directions.", "The distance to the next band is the least at one k-point, among the states within 0.1 eV of the edge.", "A density-of-states mass is that of one band with both spins which would hold as many carriers.", "The moments are held in their order, which a real crystal may have lost at 300 K. Another order, even of nearly the same energy, can halve or double a heavy mass.", "In reality an actinide's 5f bands are much changed by spin–orbit coupling and by correlation, which are left out, so the figures for any edge that is made of them are only a rough guide.", "Coordinates of k are in the reciprocal axes of the conventional cell.", "The remaining notes are on the crystal's structure and ground state.", "A partly filled 5f shell has several states in r²SCAN, and a calculation can end in one that is up to 0.1 eV per atom above the lowest, with another gap and another ranking of the magnetic orders.", "The ground state's moments on neptunium are the spins alone, without the orbital moments that spin–orbit coupling brings. The real moments on neptunium, and their order, may be quite different, or they may vanish.", "r²SCAN puts the filled 5f levels of neptunium too high and the empty ones too low, so the real gap may be much wider than r²SCAN's.", "The ground state's two gaps alone don't show whether spin–orbit coupling has inverted the bands.", "With spin–orbit coupling a gap in r²SCAN+rVV10 is usually too narrow, unless the bands are inverted, so it needn't be nearer the real one than the gap without.", "r²SCAN+rVV10 can choose the wrong magnetic order, or give one to a crystal that really has none."], "caution": "Some of these results are doubtful; see the notes after them.", "values": {"electron_mass_mₑ": 0.25, "electron_masses_by_direction_mₑ": {"along b": 0.11, "along [101]": 0.34, "along [10−1]": 4.0}, "electron_density_of_states_mass_mₑ": 0.31, "effective_density_of_conduction_states_at_300_K_per_cm3": 4.4e+18, "conduction_bottom_at": "Γ", "distance_to_the_next_conduction_band_of_its_spin_eV": 1.14, "distance_to_the_conduction_bottom_of_the_other_spin_eV": 0.46, "hole_mass_mₑ": 0.53, "hole_masses_by_direction_mₑ": {"along b": 0.19, "along [101]": 2.3, "along [10−1]": 27}, "hole_density_of_states_mass_mₑ": 1.5, "effective_density_of_valence_states_at_300_K_per_cm3": 4.5e+19, "valence_top_at": "zone-boundary point k = (0.5, 0, −0.5)", "distance_to_the_next_valence_band_of_its_spin_eV": 0.03, "distance_to_the_valence_top_of_the_other_spin_eV": 1.29}, "structure": {"cell": {"a": 7.115, "b": 4.174, "c": 7.182, "beta": 108.95}, "sites": [["Li", "1a", 0, 0, 0], ["Ca", "1f", 0, 0.5, 0.5], ["Ca", "1g", 0.5, 0, 0.5], ["Np", "1e", 0.5, 0.5, 0], ["Se", "2m", 0.2465, 0, 0.7541], ["Se", "2n", 0.2488, 0.5, 0.2471]], "relaxed_in": "r²SCAN+rVV10", "starting_structure": "a calculated one from the Alexandria database"}, "ground_state": {"method": "r²SCAN+rVV10", "program": "dft", "energy_above_hull_meV_per_atom": 25, "magnetic_order": "ferromagnetic", "kind_of_order_is_decided_in_this_method": false}, "notes_on_the_results": {"notes": ["Spin–orbit coupling, which is left out, takes much of r²SCAN+rVV10's gap, so the real masses may be far from these, and even several times lighter.", "The valence band comes within 0.02 eV of its top at Γ too.", "The gap of these bands, 0.36 eV, is well under HSE06's, 1.19, so a light band's mass is probably too light.", "The remaining notes are on the crystal's structure and ground state.", "The magnetic order is undecided, since the lowest states are too close to rank with confidence.", "The gap depends on the order: in r²SCAN+rVV10 and on the same k-points, another state, with opposed spins and no net moment, has a gap that is 0.16 eV wider."]}, "run_times": {"this_property": ["r²SCAN+rVV10 single point with band energies, 6 runs (8 atoms, 240 k-points, spin-polarised): from 82 s (bands at 253 k-points) to 3.2 min (bands at 14 k-points) on 16 vCPUs (Intel Xeon), summing to 12 min.", "BoltzTraP2, band interpolation and Boltzmann transport (8 atoms, 5 bands, 600 irreducible k-points): 25 s on 4 vCPUs (AMD EPYC).", "Together these used 3.2 vCPU-hours."]}}